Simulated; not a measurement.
{"series": "Pt_ad in monolayer MoS₂", "what_changes": "the biaxial strain", "about": "These values are gathered from the members' own records, and the series may have further members that aren't given here. A pair of members is compared in the methods that have both. The methods disagree on it if two put it in opposite orders, each by more than any stated margin, and it's otherwise too close to tell if one is within that margin. Signs are counted likewise. A percentage is null where the mean size is within the margin. Agreement between methods doesn't show that they're right.", "quantities": [{"quantity": "the neutral defect's formation energy, with every element from its own phase, in eV", "methods_and_checks": ["Plane-wave DFT, of single defects or pairs in free-standing monolayers, in cells of 72 to 252 sites at Γ, with no spin–orbit coupling. Each charge's lowest shape and spin was searched for, and charged cells are corrected to a lone defect. HSE06, r²SCAN+rVV10 and rev-vdW-DF2 are relaxed on their own lattices. The screened hybrid, whose exact exchange follows the sheet's screening, is a single point on HSE06's structure. X_Y is X on a site of Y, v a vacancy, ad an adatom and i an interstitial. The levels missed their lab check, by about 15% of the gap against 12 that were measured on substrates, and ordered those no better than chance. HSE06's type of doping was right in 24 of 26 cases. No formation energy was checked against a measurement."], "members": [{"member": "-2%", "note": "Its reservoir is a metal that HSE06 suits poorly.", "HSE06": 2.77, "r²SCAN+rVV10": 3.14, "rev-vdW-DF2": 2.96}, {"member": "0%", "note": "Its reservoir is a metal that HSE06 suits poorly.", "HSE06": 2.61, "r²SCAN+rVV10": 2.99, "rev-vdW-DF2": 2.81}, {"member": "+2%", "note": "Its reservoir is a metal that HSE06 suits poorly.", "HSE06": 2.46, "r²SCAN+rVV10": 2.84, "rev-vdW-DF2": 2.67}, {"member": "+4%", "note": "Its reservoir is a metal that HSE06 suits poorly.", "HSE06": 2.32, "r²SCAN+rVV10": 2.71, "rev-vdW-DF2": 2.53}], "agreement": {"margin": 0.1, "all methods": {"on_each_member's_sign": {"agree": 4, "disagree": 0}, "on_each_pair's_order": {"agree": 6, "disagree": 0}}, "r²SCAN+rVV10 against HSE06": {"on_each_member's_sign": {"agree": 4, "disagree": 0}, "on_each_pair's_order": {"agree": 6, "disagree": 0}, "mean_difference": 0.38, "mean_absolute_difference_as_percent_of_the_mean_size": 15.0, "mean_absolute_difference_in_changes_between_members_as_percent_of_their_mean_size": 4.0}, "rev-vdW-DF2 against HSE06": {"on_each_member's_sign": {"agree": 4, "disagree": 0}, "on_each_pair's_order": {"agree": 6, "disagree": 0}, "mean_difference": 0.203, "mean_absolute_difference_as_percent_of_the_mean_size": 8.0, "mean_absolute_difference_in_changes_between_members_as_percent_of_their_mean_size": 4.7}}}, {"quantity": "the (+1/0) level, in eV above the middle of each method's own gap", "methods_and_checks": ["Plane-wave DFT, of single defects or pairs in free-standing monolayers, in cells of 72 to 252 sites at Γ, with no spin–orbit coupling. Each charge's lowest shape and spin was searched for, and charged cells are corrected to a lone defect. HSE06, r²SCAN+rVV10 and rev-vdW-DF2 are relaxed on their own lattices. The screened hybrid, whose exact exchange follows the sheet's screening, is a single point on HSE06's structure. X_Y is X on a site of Y, v a vacancy, ad an adatom and i an interstitial. The levels missed their lab check, by about 15% of the gap against 12 that were measured on substrates, and ordered those no better than chance. HSE06's type of doping was right in 24 of 26 cases. No formation energy was checked against a measurement."], "members": [{"member": "-2%", "note": "HSE06's gap is 2.50 eV. At the charge +1, r²SCAN+rVV10 has another shape or spin than HSE06, and rev-vdW-DF2 starts from that.", "HSE06": -1.22, "screened hybrid": -1.31, "r²SCAN+rVV10": -1.24, "rev-vdW-DF2": -1.18}, {"member": "0%", "note": "HSE06's gap is 2.22 eV.", "HSE06": -1.11, "screened hybrid": -1.11, "r²SCAN+rVV10": -1.05, "rev-vdW-DF2": -1.1}, {"member": "+2%", "note": "HSE06's gap is 1.75 eV.", "HSE06": -0.93, "screened hybrid": -0.94, "r²SCAN+rVV10": -0.87, "rev-vdW-DF2": -0.89}, {"member": "+4%", "note": "HSE06's gap is 1.29 eV.", "HSE06": -0.76, "screened hybrid": -0.77, "r²SCAN+rVV10": -0.67, "rev-vdW-DF2": -0.71}], "agreement": {"margin": 0.1, "all methods": {"on_each_member's_sign": {"agree": 4, "disagree": 0}, "on_each_pair's_order": {"agree": 5, "disagree": 0, "too_close_to_tell": 1}}, "screened hybrid against HSE06": {"on_each_member's_sign": {"agree": 4, "disagree": 0}, "on_each_pair's_order": {"agree": 6, "disagree": 0}, "mean_difference": -0.0275, "mean_absolute_difference_as_percent_of_the_mean_size": 2.7, "mean_absolute_difference_in_changes_between_members_as_percent_of_their_mean_size": 17.3}, "r²SCAN+rVV10 against HSE06": {"on_each_member's_sign": {"agree": 4, "disagree": 0}, "on_each_pair's_order": {"agree": 6, "disagree": 0}, "mean_difference": 0.0475, "mean_absolute_difference_as_percent_of_the_mean_size": 5.7, "mean_absolute_difference_in_changes_between_members_as_percent_of_their_mean_size": 21.2}, "rev-vdW-DF2 against HSE06": {"on_each_member's_sign": {"agree": 4, "disagree": 0}, "on_each_pair's_order": {"agree": 5, "disagree": 0, "too_close_to_tell": 1}, "mean_difference": 0.035, "mean_absolute_difference_as_percent_of_the_mean_size": 3.5, "mean_absolute_difference_in_changes_between_members_as_percent_of_their_mean_size": 7.7}}}, {"quantity": "the (0/-1) level, in eV above the middle of each method's own gap", "methods_and_checks": ["Plane-wave DFT, of single defects or pairs in free-standing monolayers, in cells of 72 to 252 sites at Γ, with no spin–orbit coupling. Each charge's lowest shape and spin was searched for, and charged cells are corrected to a lone defect. HSE06, r²SCAN+rVV10 and rev-vdW-DF2 are relaxed on their own lattices. The screened hybrid, whose exact exchange follows the sheet's screening, is a single point on HSE06's structure. X_Y is X on a site of Y, v a vacancy, ad an adatom and i an interstitial. The levels missed their lab check, by about 15% of the gap against 12 that were measured on substrates, and ordered those no better than chance. HSE06's type of doping was right in 24 of 26 cases. No formation energy was checked against a measurement."], "members": [{"member": "-2%", "note": "HSE06's gap is 2.50 eV.", "HSE06": 1.27, "screened hybrid": 1.14, "r²SCAN+rVV10": 1.08, "rev-vdW-DF2": 1.01}, {"member": "0%", "note": "HSE06's gap is 2.22 eV.", "HSE06": 1.45, "screened hybrid": 1.34, "r²SCAN+rVV10": 1.25, "rev-vdW-DF2": 1.14}, {"member": "+2%", "note": "No such level was found in or near the gap."}, {"member": "+4%", "note": "No such level was found in or near the gap."}], "agreement": {"margin": 0.1, "all methods": {"on_each_member's_sign": {"agree": 2, "disagree": 0}, "on_each_pair's_order": {"agree": 1, "disagree": 0}}, "screened hybrid against HSE06": {"on_each_member's_sign": {"agree": 2, "disagree": 0}, "on_each_pair's_order": {"agree": 1, "disagree": 0}, "mean_difference": -0.12, "mean_absolute_difference_as_percent_of_the_mean_size": 8.8, "mean_absolute_difference_in_changes_between_members_as_percent_of_their_mean_size": 11.1}, "r²SCAN+rVV10 against HSE06": {"on_each_member's_sign": {"agree": 2, "disagree": 0}, "on_each_pair's_order": {"agree": 1, "disagree": 0}, "mean_difference": -0.195, "mean_absolute_difference_as_percent_of_the_mean_size": 14.3, "mean_absolute_difference_in_changes_between_members_as_percent_of_their_mean_size": 5.6}, "rev-vdW-DF2 against HSE06": {"on_each_member's_sign": {"agree": 2, "disagree": 0}, "on_each_pair's_order": {"agree": 1, "disagree": 0}, "mean_difference": -0.285, "mean_absolute_difference_as_percent_of_the_mean_size": 21.0, "mean_absolute_difference_in_changes_between_members_as_percent_of_their_mean_size": 27.8}}}]}